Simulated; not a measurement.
{"formula": "RbPa(BO3)2", "space_group": "C2/c", "property": "effective masses", "method": {"name": "r²SCAN without spin–orbit coupling or phonons, as the bare bands' conductivity masses, averaged over each edge's carriers at 300 K", "program": "The DFT code and BoltzTraP2 26.3.1"}, "notes": ["A carrier's mass is the harmonic mean over directions.", "The distance to the next band is the least at one k-point, among the states within 0.1 eV of the edge.", "A density-of-states mass gives the effective density of states at 300 K, and can lie under the conductivity mass where a band isn't parabolic.", "Values are capped at 50 mₑ. A heavier mass is only rough, and the interpolation's noise can make it far too light.", "In reality an actinide's 5f bands are much changed by spin–orbit coupling and by correlation, which are left out, so the figures for any edge that is made of them are only a rough guide.", "Coordinates of k are in the reciprocal axes of the conventional cell.", "The remaining notes are on the crystal's structure and ground state.", "Few compounds of Pa have been made, so a missing competing phase is likelier than usual.", "Where empty 5f levels set the gap, that in r²SCAN can be far narrower than a hybrid functional's, and we haven't tested it against measurement.", "With spin–orbit coupling a gap in r²SCAN is usually too narrow, so it needn't be nearer the real one than the gap without."], "caution": "Some of these results are doubtful; see the notes after them.", "values": {"electron_mass_mₑ": "over 50", "electron_masses_by_direction_mₑ": {"at 11° from the normal to the bc plane": "over 50", "along b": "over 50", "at 11° from c": "over 50"}, "electron_density_of_states_mass_mₑ": 44, "effective_density_of_conduction_states_at_300_K_per_cm3": 7.2e+21, "conduction_bottom_at": "zone-boundary point k = (0, 1, 0)", "distance_to_the_next_conduction_band_eV": 0.0, "hole_mass_mₑ": 4.1, "hole_masses_by_direction_mₑ": {"at 6° from a": 2.4, "along b": 3.8, "at 6° from the normal to the ab plane": 20}, "hole_density_of_states_mass_mₑ": 11, "effective_density_of_valence_states_at_300_K_per_cm3": 9.3e+20, "valence_top_at": "near k = (0.24, 0, 0.34)", "distance_to_the_next_valence_band_eV": 0.0}, "structure": {"cell": {"a": 8.892, "b": 10.008, "c": 7.137, "beta": 106.9}, "sites": [["Rb", "4e", 0, 0.1019, 0.25], ["Pa", "4e", 0, 0.6752, 0.25], ["B", "8f", 0.205, 0.396, 0.2043], ["O", "8f", 0.0943, 0.325, 0.0648], ["O", "8f", 0.1528, 0.1615, 0.7032], ["O", "8f", 0.1754, 0.4751, 0.7487]], "relaxed_in": "r²SCAN", "starting_structure": "a calculated one from the Alexandria database"}, "ground_state": {"method": "r²SCAN", "program": "dft", "energy_above_hull_meV_per_atom": 29, "magnetic_order": "none"}, "notes_on_the_results": {"notes": ["Electrons, whose edge lies at the zone-boundary point k = (0, 1, 0): 540 mₑ at 11° from the normal to the bc plane, 590 along b and 970 at 11° from c, with a harmonic mean of 650. Their density-of-states mass, with all bands and valleys, is 43.5 mₑ. At the edge's own wavevector, the next band lies 0.02 eV higher. Among the states within 0.1 eV of the edge, that vertical distance falls to zero.", "HSE06 puts the valence top at Γ, so the holes' masses may differ from these.", "With spin–orbit coupling the valence top is at Γ, so the holes' masses may differ from these."], "on_the_method": {"known_error": "We have no test on bands as narrow as its electrons' and holes', whose masses depend strongly on the functional, and whose real carriers often hop as small polarons."}}, "run_times": {"this_property": ["r²SCAN single point with band energies, 6 runs (20 atoms, 36 k-points): from 6 s (bands at 52 k-points) to 34 s (bands at 320 k-points) on 16 vCPUs, summing to 2.3 min.", "r²SCAN single point with band energies (20 atoms, 36 k-points, bands at 2 k-points): 15 s on 4 vCPUs (Intel Xeon).", "BoltzTraP2, band interpolation and Boltzmann transport (20 atoms, 11 bands, 598 irreducible k-points): 24 s on 4 vCPUs (AMD EPYC).", "Together these used 40 vCPU-minutes."]}}